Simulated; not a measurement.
{"formula": "SrCa2ZnSe4", "space_group": "Cmcm", "property": "Bader charges", "method": {"name": "r²SCAN+rVV10, with Bader's analysis of the density", "program": "our DFT code", "known_error": "In our tests on over 100 crystals, our DFT code's and VASP's mean charges of an element differed by 0.01 e in the median, and by about 0.3 e at most, in perchlorates, where our DFT code's match a calculation with all the electrons."}, "notes": ["Sites are numbered by element in the order of the structure's list, and are given only where an element's atoms differ by 0.05 e or more.", "A Bader charge is not an oxidation state: in a salt it's usually smaller, and in an alloy it also counts how the atoms share the space.", "Our own script averages the atoms' charges, and gives any maximum of the density on a bond between two like atoms of a non-metal or metalloid to those atoms.", "The remaining notes are on the crystal's structure and ground state.", "The gap in r²SCAN+rVV10 is typically 20 to 30% too narrow, by our tests."], "values": {"mean_charges_e": {"Sr": 1.55, "Ca": 1.49, "Zn": 0.76, "Se": -1.32}, "charges_of_unlike_sites_e": {"Se1": -1.46, "Se2": -1.2, "Se3": -1.31}, "mean_basin_volumes_Å3": {"Sr": 20.2, "Ca": 13.6, "Zn": 13.9, "Se": 36.5}}, "structure": {"cell": {"a": 4.128, "b": 13.874, "c": 14.477}, "sites": [["Sr", "4c", 0, 0.1176, 0.25], ["Ca", "8f", 0, 0.3697, 0.0544], ["Zn", "4c", 0, 0.8434, 0.25], ["Se", "4a", 0, 0, 0], ["Se", "4c", 0, 0.445, 0.25], ["Se", "8f", 0, 0.2695, 0.6224]], "relaxed_in": "r²SCAN+rVV10", "starting_structure": "a calculated one from the Alexandria database"}, "ground_state": {"method": "r²SCAN+rVV10", "program": "our DFT code", "energy_above_hull_meV_per_atom": 68, "magnetic_order": "none"}, "run_times": {"this_property": ["Our DFT code, r²SCAN+rVV10 single point with Bader charges (16 atoms, 96 k-points): 16 s on 16 vCPUs (AMD EPYC)."]}}